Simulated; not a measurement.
{"formula": "Mg2ZnBi2", "space_group": "Ibam", "property": "optical response and colour of a metal", "method": {"name": "r²SCAN+rVV10", "program": "dft", "known_error": "In our tests on 21 metals, its reflectance near 633 nm missed the measured one by 4 percentage points in the median, but by 19 to 28 in copper, TiN and AuAl₂, and in an earlier test by 38 in VN."}, "notes": ["The spectrum is that of independent particles, without local fields or spin–orbit coupling. The free electrons' damping isn't calculated, but taken as 0.1 eV. The transitions between bands are smeared by 0.1 eV, and their lifetimes, which would smooth peaks and dips, are left out.", "A reflectance is a flat surface's at normal incidence, and the colour is that of its mirror reflection in daylight. They and ε are means over polarisations. The film is free-standing and has that mean ε, and the sunlight is AM1.5G. The sphere is far smaller than the wavelength, and a value for a range is a mean over photon energy.", "The lowest plasmon is taken as the first energy at which ε₁ rises through zero with an ε₂ under 2, or under 5 if that zero is sharp. The strongest peak of energy loss can lie far higher. Over 8 eV ε₁ often grazes zero, so the plasmon can be many eV wide, and another zero could have counted. Its energy hasn't been tested against measurement."], "caution": "The crystal's structure or ground state is in some doubt; see the notes after the results.", "structure": {"cell": {"a": 6.957, "b": 12.365, "c": 5.817}, "sites": [["Mg", "8j", 0.1588, 0.3977, 0], ["Zn", "4a", 0, 0, 0.25], ["Bi", "8j", 0.2356, 0.1467, 0]], "relaxed_in": "r²SCAN+rVV10", "starting_structure": "a guess, made by putting other elements into another crystal's structure, and relaxing or resizing it with learned potentials"}, "values": {"unscreened_plasma_energy_of_free_electrons_eV": 2.28, "least_unscreened_plasma_energy_over_polarisations_eV": 1.97, "polarisation_of_plasmon_and_onset": "along b", "lowest_plasmon_eV": 12.74, "interband_onset_eV": null, "reflectance_percent": {"450 nm": 64, "550 nm": 55, "633 nm": 52, "650 nm": 52}, "permittivity_at_633_nm": {"ε1": 23, "ε2": 23}, "interband_ε2": {"0.5 eV": 11, "0.75 eV": 11, "1 eV": 11, "1.25 eV": 12, "1.5 eV": 14, "2 eV": 24, "3 eV": 29, "5 eV": 6.1}, "colour_CIELAB": {"L*": 79, "a*": 0, "b*": -8, "C*": 8}, "sunlight_absorbed_by_an_opaque_piece_percent": 49, "daylight_through_a_10_nm_film_percent": 14, "width_of_hyperbolic_range_eV": 0.0, "absorption_of_a_small_sphere_in_water_um2_per_um3": {"400 to 700 nm": 6.3, "700 to 1350 nm": 2.3}, "mean_interband_ε2_from_800_to_2500_nm": 12}, "ground_state": {"method": "r²SCAN+rVV10", "program": "dft", "energy_above_hull_meV_per_atom": 57, "magnetic_order": "none"}, "notes_on_the_results": {"notes": ["The free electrons' plasma energy is 2.28 eV (2.0 along a, 2.6 along b and 2.3 along c). The plasmon is given for light polarised along b, where the crystal conducts best. That polarisation's ε₁ first rises through zero at 0.47 eV, but with an ε₂ of 15 that is too damped to count as a plasmon. The lowest zero that is sharp, or has little loss, is the plasmon at 12.74 eV.", "Up to 8 eV, the mean ε₂ of the transitions between bands has a local peak of 40 at 2.6 eV. For light polarised along b, the ε₂ of the transitions between bands is already over 1 at 0.3 eV, the lowest energy that is looked at, so no onset is given. A clear window, in which it stays under 1 just above the plasmon, is looked for only where the plasmon lies under 5 eV.", "At 633 nm, depending on the polarisation, it reflects 51% along a, 52% along b and 54% along c, a contrast of 3 points.", "The absorption of a small sphere of it in water has no strong, clear peak between 0.5 and 5 eV, but rises to 65 μm² per μm³ by 5 eV. The sphere's plasmon needs ε₁ near −3.5 and a small ε₂.", "From 2.63 eV to 2.80 eV, ε₁ is negative for one polarisation and positive for another, and that is the widest of several such stretches. But to count as hyperbolic it has to be larger in size than ε₂ in both, and no such range is 0.05 eV wide. Within that stretch it comes nearest at 2.70 eV, where ε is 5.5 + 41i along a, 4.8 + 39i along b and −4.5 + 36i along c.", "The remaining notes are on the crystal's structure and ground state.", "Another structure of this formula, one built by analogy with a form of Mg₂ZnAs₂, in space group P3m1, lies 8 meV per atom below the crystal.", "Spin–orbit coupling takes the ground state's density of states at the Fermi level from 0.16 to 0.23 per eV per atom."]}, "run_times": {"this_property": ["r²SCAN+rVV10 single point with independent-particle optics (10 atoms, 240 k-points, 70 empty bands): 18 min on 4 vCPUs (AMD EPYC)."]}}